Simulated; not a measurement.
{"formula": "C8H12N2O3", "space_group": "P2_1", "property": "spin–orbit splittings at the band edges", "method": {"name": "r²SCAN with spin–orbit coupling", "program": "dft", "known_error": "In our tests on 11 semiconductors with no atom heavier than tellurium, r²SCAN's split-off energies were typically 5% under the measured ones (in Carrier and Wei, arXiv:cond-mat/0403409), while its gaps are usually too narrow, and its spin splittings have had only one test against measurement (Sakano et al., arXiv:1205.3005)."}, "notes": ["The bands, and so the gap, were made self-consistent with spin–orbit coupling, with no atom moved.", "Coordinates of k are in the reciprocal axes of the conventional cell.", "The remaining notes are on the crystal's structure and ground state.", "In a crystal of molecules, the gap in r²SCAN+rVV10 was typically 35 to 45% narrower than by G₀W₀ in our tests."], "values": {"r²SCAN_gap_without_the_coupling_eV": 4.96, "r²SCAN_gap_with_the_coupling_eV": 4.96, "valence_top_at": "zone-boundary point k = (0, 0, 0.5)", "conduction_bottom_at": "zone-boundary point k = (0.5, 0, −0.5)", "valence_spin_splitting_meV": 0, "valence_spin_splitting_coefficient_α_eV_Å": "under 0.05", "conduction_spin_splitting_meV": 0, "conduction_spin_splitting_coefficient_α_eV_Å": "under 0.05"}, "structure": {"cell": {"a": 5.102, "b": 9.694, "c": 8.472, "beta": 106.63}, "sites": [["C", "2a", 0.0081, 0, 0.4529], ["C", "2a", 0.0689, 0.0732, 0.3069], ["C", "2a", 0.1112, 0.825, 0.2797], ["C", "2a", 0.1514, 0.8607, 0.4604], ["C", "2a", 0.2008, 0.9824, 0.0708], ["C", "2a", 0.2674, 0.8529, 0.9883], ["C", "2a", 0.322, 0.7271, 0.2491], ["C", "2a", 0.4562, 0.8849, 0.8842], ["H", "2a", 0.0894, 0.2765, 0.7731], ["H", "2a", 0.0624, 0.7846, 0.524], ["H", "2a", 0.1067, 0.6349, 0.7599], ["H", "2a", 0.0913, 0.0587, 0.5663], ["H", "2a", 0.0703, 0.8139, 0.9098], ["H", "2a", 0.2506, 0.1388, 0.3446], ["H", "2a", 0.3343, 0.5412, 0.501], ["H", "2a", 0.3696, 0.8707, 0.5222], ["H", "2a", 0.3632, 0.9595, 0.789], ["H", "2a", 0.3522, 0.4288, 0.0393], ["H", "2a", 0.4777, 0.18, 0.9197], ["H", "2a", 0.5037, 0.7911, 0.8269], ["O", "2a", 0.2161, 0.0993, 0.015], ["O", "2a", 0.2777, 0.4804, 0.5775], ["O", "2a", 0.4198, 0.6329, 0.3468], ["N", "2a", 0.1168, 0.9606, 0.2037], ["N", "2a", 0.391, 0.748, 0.1106]], "relaxed_in": "r²SCAN+rVV10", "starting_structure": "a measured one from the Crystallography Open Database"}, "ground_state": {"method": "r²SCAN+rVV10", "program": "dft", "energy_above_hull_meV_per_atom": 151, "magnetic_order": "none"}, "notes_on_the_results": {"notes": ["Without the coupling, neither edge is a threefold level that lies clear of the other bands, so no split-off energy is given.", "Spins at the valence edge: the band's two branches lie within 1 meV of each other. Near the zone-boundary point k = (0, 0, 0.5) they have no splitting that is linear in k, or one with a coefficient under 0.05 eV Å. The fit gives about 0.005, which is too small to be resolved here.", "Spins at the conduction edge: the band's two branches lie within 1 meV of each other. Near the zone-boundary point k = (0.5, 0, −0.5) they have no splitting that is linear in k, or one with a coefficient under 0.05 eV Å.", "The remaining notes are on the crystal's structure and ground state.", "Its volume ends 7% smaller than in the measured structure from which it began. The calculation leaves out thermal and zero-point expansion."]}, "run_times": {"this_property": ["r²SCAN single point (50 atoms, 24 k-points): 25 s on 4 vCPUs (Intel Xeon).", "r²SCAN single point (50 atoms, 108 k-points): 27 s on 16 vCPUs (Intel Xeon).", "r²SCAN single point with band energies, 3 runs (50 atoms, 24 k-points): from 6 s (bands at 21 k-points) to 31 s (bands at 77 k-points) on 16 vCPUs, summing to 57 s.", "r²SCAN+SOC single point with band energies (50 atoms, 24 k-points, with a search for the band edges over many further k-points): 48 s on 16 vCPUs (AMD EPYC).", "Together these used 37 vCPU-minutes."]}}